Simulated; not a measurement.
{"material": "amorphous Zr₇₁Ta₂₉ oxide", "nominal_atomic_percent": {"O": 68.2, "Ta": 9.22, "Zr": 22.58}, "how_its_cells_were_made": "The learned potential PET-MAD-S 1.6 cooled 6 melts of about 101 atoms (starting temperature 4200 to 4500 K) at 92 to 98 K/ps, with its pressure corrected to DFT's, to 45% of their starting temperature, and then to 300 K in a few ps. VASP, in r²SCAN+rVV10 without spin, then relaxed each glass's atoms and volume at 0 K. Springs kept the hot anions from pairing. So fast a quench leaves more disorder than a real glass has, and the composition may really crystallise or unmix.", "cells": 6, "density": {"method": "The volume that VASP's r²SCAN+rVV10 gave after the learned potential's quench.", "known_error": "It was 4% from the measured density (root mean square) in 45 oxide glasses and dense films.", "g_per_cm3": 6.24}, "thermal_conductivity": {"method": "Calculated by the harmonic theory of Allen and Feldman, in r²SCAN+rVV10 without spin, by our plane-wave PAW DFT code. That relaxed each cell's atoms again at its volume, to 0.003 eV/Å, and found its force constants by perturbation theory, at 500 eV and Γ. They were interpolated to 4×4×4 wavevectors, with the long-ranged forces of the Born charges. A mode's diffusivity sums its couplings to the others by the heat flux, and we gave that sum's delta function a Gaussian's standard deviation of 1.1 to 1.2 meV, which is four spacings of the lower half of the modes. The modes have Bose–Einstein statistics, and the structure is frozen at every temperature. Anharmonicity, the long free paths of sound waves, any electrons' heat and a film's interfaces are left out.", "known_error": "It usually reads low, and it failed its check on films. For about 55 bulk oxide glasses at room temperature, it gave a median 0.8 of the measured value, and 0.65 to 1.1 for eight in ten. About a quarter of those were measured as diffusivities, which we multiplied by our own heat capacities. For 19 oxide and nitride films the median was 0.8 too, but that range was 0.5 to 1.6, and it predicted the changes between one laboratory's films no better than assuming none. In–Zn and In–Ga–Zn oxides read 0.45 to 0.75, and no oxide of Hf or Zr could be checked. Other temperatures are nearly unchecked, and the cold values can be much lower still, as Si₃N₄'s was at 100 K.", "numerical_tests": "In tests on three to fourteen oxide cells each, other k-points, a higher cutoff or HSE06 moved the value at 300 K by under 2%. Twice the atoms moved Al₂O₃'s by 2%, and SiO₂'s by −1 ± 8%. VASP's force constants, with our own sum, agreed within 3% in two cells.", "cautions": ["Some of these results are doubtful; see the notes after them."], "at_300_k_w_per_m_k": 0.91, "its_standard_error_over_the_cells": 0.02, "by_cell_at_300_k_w_per_m_k": {"1": 0.943, "2": 0.823, "3": 0.844, "4": 0.946, "5": 0.972, "6": 0.932}, "thermal_diffusivity_at_300_k_mm2_per_s": 0.375, "by_temperature_w_per_m_k": {"100 K": 0.438, "150 K": 0.618, "200 K": 0.749, "250 K": 0.843, "300 K": 0.91, "400 K": 0.994, "500 K": 1.04, "600 K": 1.07}, "notes_on_the_results": {"cautions": ["In cells 2 and 4, some interpolated modes away from Γ are imaginary, and are left out.", "In cell 2, halving or doubling the Gaussian changes the value at 100 K by 13%."]}}, "minimum_thermal_conductivity": {"method": "Cahill and Pohl's formula, for comparison, with the speeds of sound from Voigt's averages of VASP's r²SCAN+rVV10 elastic constants. For those a learned potential proposed how the ions follow a strain.", "known_error": "For about 75 oxides and nitrides, the value at 300 K was a median 1.0 times the measured one, and 0.7 to 1.6 for eight in ten. Such cells' Young's moduli average about a fifth under the measured ones, so the speeds are probably a tenth low.", "longitudinal_and_transverse_speeds_km_per_s": [5.22, 2.66], "at_300_k_w_per_m_k": 0.95, "at_high_temperature_w_per_m_k": 1.1}, "thermodynamics": {"method": "Our harmonic sums over the same r²SCAN+rVV10 modes of our DFT code, at constant volume.", "known_error": "They weren't checked against measurements. They leave out anharmonicity, expansion, the glass transition and the configurational entropy.", "heat_capacity_j_per_g_k": {"100 K": 0.155, "150 K": 0.239, "200 K": 0.304, "250 K": 0.353, "300 K": 0.388, "400 K": 0.434, "500 K": 0.46, "600 K": 0.476}, "vibrational_entropy_at_300_k_j_per_k_and_mole_of_atoms": 19.3, "zero_point_energy_mev_per_atom": 69.5}, "vibrations": {"method": "Our sums over the same harmonic r²SCAN+rVV10 modes and Allen–Feldman diffusivities of our DFT code, with the cells pooled. A participation ratio is 1 where all atoms share a mode's energy equally.", "known_error": "They weren't checked against measurements. In four cells of various glasses, VASP's wavenumbers agreed within about 5 cm⁻¹ (root mean square). So small a cell describes the lowest band poorly, and overstates a localised mode's participation ratio.", "columns": ["per cent of the modes", "their mean diffusivity in mm²/s", "per cent of the conductivity at 300 K", "their mean participation ratio at Γ", "per cent of the infrared intensity at Γ, by the Born charges of every cell"], "by_wavenumber_per_cm": {"0 to 50": [1.6, 0.984, 5.4, 0.16, 0.1], "50 to 100": [6.2, 0.551, 12.1, 0.25, 0.7], "100 to 150": [8.7, 0.454, 13.5, 0.31, 1.4], "150 to 200": [9.2, 0.418, 12.8, 0.38, 3.2], "200 to 250": [8.9, 0.375, 10.8, 0.41, 5.5], "250 to 300": [8.7, 0.338, 9.1, 0.42, 10.6], "300 to 350": [8.1, 0.319, 7.5, 0.43, 12.4], "350 to 400": [7.3, 0.306, 6.1, 0.39, 11.4], "400 to 450": [7.2, 0.296, 5.4, 0.36, 12.4], "450 to 500": [6.7, 0.291, 4.6, 0.34, 10.5], "500 to 550": [5.6, 0.273, 3.3, 0.28, 7.6], "550 to 600": [4.6, 0.287, 2.6, 0.26, 7.0], "600 to 650": [4.3, 0.29, 2.2, 0.26, 5.0], "650 to 700": [3.2, 0.319, 1.6, 0.26, 4.0], "700 to 750": [2.8, 0.318, 1.3, 0.25, 3.0], "750 to 800": [2.5, 0.304, 1.0, 0.22, 1.8], "800 to 850": [2.2, 0.207, 0.5, 0.14, 1.5], "850 to 900": [1.3, 0.15, 0.2, 0.1, 1.1], "900 to 950": [0.6, 0.071, 0.0, 0.06, 0.5], "950 to 1000": [0.2, 0.018, 0.0, 0.05, 0.1]}}, "dielectric_response": {"method": "Perturbation theory in r²SCAN+rVV10 by our DFT code, on a shifted 2×2×2 mesh, with the ions' part from the harmonic modes at Γ. One soft mode can dominate that part in a cell, so these are medians over every cell.", "known_error": "These weren't themselves checked against measurements. In 356 oxide cells both constants were a median 2% above those of a method in VASP, whose static constant erred by about 25% against measured oxides. That one was 1.6 to 1.8 times too high for five of nine films with much La or Zr, and only 0.4 to 0.6 of the four highest measured constants, those of Nb₂O₅, SrTa₂O₆, LaLuO₃ and a bismuth borate.", "electronic_dielectric_constant": 4.63, "static_dielectric_constant": 22.4, "mean_born_charges_e": {"O": -2.54, "Ta": 5.93, "Zr": 5.27}}, "run_times": ["r²SCAN+rVV10 relaxation, perturbation theory with a field and Allen–Feldman sums in our DFT code, 6 runs (97 to 104 atoms): 546 to 660 s each on 16 vCPUs (AMD EPYC)."]}